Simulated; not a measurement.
{"formula": "SrScAs", "space_group": "I4/mmm", "property": "a calculation that gave no result", "of": {"calculation": "magnetocrystalline anisotropy", "settings": {"functional": "r2SCAN", "self-consistent": false}}, "method": {"name": "magnetocrystalline anisotropy, for the crystal as relaxed in r²SCAN+rVV10", "program": "dft"}, "notes": ["The remaining notes are on the crystal's structure and ground state.", "r²SCAN+rVV10 can give a metal moments that are too large, or that the real one lacks, and can choose the wrong order."], "structure": {"cell": {"a": 4.414, "c": 15.978}, "sites": [["Sr", "4e", 0, 0, 0.1749], ["Sc", "4c", 0, 0.5, 0], ["As", "4e", 0, 0, 0.3803]], "relaxed_in": "r²SCAN+rVV10", "starting_structure": "a calculated one from the Alexandria database"}, "ground_state": {"method": "r²SCAN+rVV10", "program": "dft", "energy_above_hull_meV_per_atom": 40, "magnetic_order": "ferromagnetic"}, "notes_on_the_results": {"notes": ["The anisotropy is not settled, since the spins' response to spin–orbit coupling could not be solved."]}, "run_times": {"this_calculation": ["r²SCAN single point with force-theorem magnetic anisotropy, stopped by an error (6 atoms, 243 k-points, spin-polarised): 14 s on 16 vCPUs (AMD EPYC)."]}}